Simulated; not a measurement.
{"formula": "K3RhO4", "space_group": "P-1", "property": "relaxed structure and formation energy", "method": {"name": "r²SCAN", "program": "dft", "known_error": "On oxides and halides in our tests, it missed measured formation enthalpies by 0.07 eV per atom and volumes by 1% on average. Its competing phases and elements may have used any of our builds. Put on one zero, their energies agreed within 0.13 meV per atom in nine of ten, but about one magnetic run in fifty ended in another state."}, "notes": ["A learned potential took the relaxation's first steps, and DFT finished it. No distortion of lower symmetry was looked for, except any that an order of spins or orbitals brings, so the crystal may be unstable against one.", "The hull is built from a list of measured and predicted phases of these elements, in the same method. Most of those were relaxed by a learned potential and then loosely by DFT, which in a few left the potential's cell as it was.", "In our tests the cohesive energies of 22 transition metals missed by 0.4 eV per atom on average, and a compound carries its elements' errors in proportion.", "A label such as K1 counts that element's sites, in the structure's order.", "The formation energy is relative to bcc K, fcc Rh and O₂ molecules.", "Our list of phases has no other structure of this formula, so none was compared."], "caution": "Some of these results are doubtful; see the notes after them.", "structure": {"cell": {"a": 6.238, "b": 6.33, "c": 7.432, "alpha": 102.96, "beta": 94.83, "gamma": 105.77}, "sites": [["K", "2i", 0.1608, 0.2864, 0.4601], ["K", "2i", 0.1635, 0.2762, 0.9758], ["K", "2i", 0.3336, 0.7249, 0.8415], ["Rh", "2i", 0.3472, 0.8162, 0.3251], ["O", "2i", 0.0605, 0.5765, 0.263], ["O", "2i", 0.2678, 0.976, 0.1648], ["O", "2i", 0.3284, 0.9192, 0.5732], ["O", "2i", 0.4999, 0.385, 0.7603]], "relaxed_in": "r²SCAN", "before_relaxation": {"source": "a guess, made by putting other elements into another crystal's structure, and relaxing or resizing it with learned potentials", "space_group": "P-1", "cell": {"a": 6.242, "b": 6.354, "c": 7.393, "alpha": 102.38, "beta": 95.99, "gamma": 105.3}, "sites": [["K", "2i", 0.1563, 0.2752, 0.4592], ["K", "2i", 0.1645, 0.2787, 0.9753], ["K", "2i", 0.3337, 0.7293, 0.8342], ["Rh", "2i", 0.3479, 0.8111, 0.3253], ["O", "2i", 0.0658, 0.5752, 0.266], ["O", "2i", 0.2679, 0.9764, 0.1662], ["O", "2i", 0.3272, 0.9354, 0.5724], ["O", "2i", 0.4963, 0.3853, 0.7591]]}}, "values": {"formation_energy_eV_per_atom": -1.291, "energy_above_hull_meV_per_atom": 0, "cohesive_energy_eV_per_atom": 3.71, "band_gap_eV": 0.96, "gap_is_direct": false, "least_direct_gap_eV": 1.03, "density_g_per_cm3": 3.47, "volume_Å3_per_atom": 17.0, "magnetic_order": "none", "dimensions_of_bonding": 3, "is_polar": false, "nearest_neighbours_Å": {"Rh–O": 1.83, "K–O": 2.57}, "neighbours": {"K1": "7 O at 2.69 to 3.35 Å and 1 K at 3.35 Å [2 more O at 3.73 to 3.76 Å]", "K2": "6 O at 2.65 to 2.80 Å", "K3": "6 O (5 at 2.57 to 2.70 and 1 at 3.33 Å) and 3 K (1 at 3.16, 1 at 3.31 and 1 at 3.35 Å) [1 more O at 3.87 Å]", "Rh": "5 O (4 at 1.83 to 1.95 and 1 at 2.19 Å) [RhO₅ trigonal bipyramid]", "O1 and O2": "1 Rh at 1.84 to 1.95 Å and 5 K at 2.60 to 2.85 Å", "O3": "2 Rh at 1.84 and 2.19 Å (102° apart) and 3 K (1 at 2.57, 1 at 2.94 and 1 at 3.04 Å)", "O4": "1 Rh at 1.83 Å and 6 K (4 at 2.61 to 2.80 and 2 at 3.33 to 3.35 Å)"}, "shortest_distances_of_other_pairs_Å": {"Rh–Rh": 3.14, "K–Rh": 3.46}, "lowest_mixture_of_other_formulas": [{"formula": "K4RhO5", "space_group": "I4", "share_of_atoms": 0.5, "formation_energy_eV_per_atom": -1.258, "structure_is_from": "Alexandria"}, {"formula": "K3Rh2O6", "space_group": "R-3", "share_of_atoms": 0.275, "formation_energy_eV_per_atom": -1.263, "structure_is_by_analogy": true}, {"formula": "K4RhO4", "space_group": "C2/m", "share_of_atoms": 0.225, "formation_energy_eV_per_atom": -1.33, "structure_is_by_analogy": true}], "energy_above_that_mixture_meV_per_atom": -15}, "notes_on_the_results": {"notes": ["Through its 5 O, Rh shares an edge with 1 Rh. That count leaves out K.", "No moments survive from a start with parallel spins.", "The band gap is indirect, from the zone-boundary point k = (0.5, −0.5, 0.5) to the zone-boundary point k = (0, 0.5, −0.5). The least direct gap lies at a point near k = (−0.3, 0.4, 0.37). Here k is in the reciprocal axes of the conventional cell.", "In our tests on compounds of Rh, Ir, Pd, Pt or Au with oxygen or a halogen, so narrow a gap in r²SCAN was typically 45 to 65% narrower than HSE06's, which may itself be too wide."]}, "run_times": {"relaxation_and_ground_state": ["The learned potential PET-MAD, first guess at the structure, which DFT may not use (16 atoms): 12 s on 4 vCPUs (Intel Xeon).", "r²SCAN single point, 3 runs (16 atoms): from 12 s (45 k-points, spin-polarised) to 22 s (144 k-points) on 16 vCPUs (Intel Xeon), summing to 53 s.", "r²SCAN relaxation (16 atoms, 80 k-points, 7 steps): 11 s on 16 vCPUs (AMD EPYC).", "r²SCAN single point with band energies, 3 runs (16 atoms, 96 k-points): from 9 s (bands at 15 k-points) to 20 s (bands at 261 k-points) on 16 vCPUs (Intel Xeon), summing to 42 s.", "Together these used 29 vCPU-minutes."]}}